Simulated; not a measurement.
{"step": "SiHCl3* → SiCl3* + H*", "covered_by": "Si*, 12 in the cell, or 7.6 a nm²", "face": "IrSi(011)", "about": "Part of a network of reactions for the thermal atomic layer deposition of IrSi on itself. The slab was cut from the crystal at rev-vdW-DF2's lattice (a = 5.556, b = 3.295, c = 6.265 Å), and is 7.4 Å thick, with its lowest 50% of atoms held and Si outermost. In rev-vdW-DF2 it had the lowest surface energy, by only 1 to 3%, of 38 endings of 9 low-index faces that aren't polar, each in its smallest cell, at chemical potentials midway between those of the film's equilibria with its two neighbouring solids. In rev-vdW-DF2's tests of this slab with Cl, CO and an adatom, a finer k-mesh than the energies' moved an energy of adsorption by up to 0.03 eV (1.6%), and more held layers by 0.07 eV (4.1%), where the percentages are of those energies' mean size.", "method": "Plane-wave PAW DFT in our DFT code. rev-vdW-DF2 made the structures and vibrations, from starts that learned potentials proposed, and r²SCAN+rVV10, optB88-vdW and RPBE are single points on those structures. optB88-vdW is close kin to rev-vdW-DF2, so their agreement shows little. RPBE has no dispersion, so it binds large fragments too weakly, to the slab and to each other. A star marks what is adsorbed. Energies are electronic, with no zero-point energy unless they say so. PET-MAD ran with D3 dispersion. The slab is Ir48Si48, with its lowest 48 atoms held, in a cell of 1.57 nm² by 25 Å, with a dipole correction. Its k-mesh is 2×2 shifted for structures and 2×2 shifted for energies, which are extrapolated from a Gaussian smearing of 0.2 eV. Each energy had a search for lower electronic states. rev-vdW-DF2's also tested for a magnet, and the other methods have spin only where it found one. In a bond or a structure the slab's atoms are marked (s) and the layer's (l), and z is from the slab's highest atom under the layer alone. Atoms count as bonded within 1.22 times the sum of their covalent radii plus 0.1 Å, and hollows of different stacking aren't told apart. Wavenumbers are with the slab held still, so by the reduced mass the stretch of a bond to one of its atoms is too low, by up to about half where that atom is much the lighter. The layer is held still too, so the stretch of a heavy atom's bond to one of its light atoms can be several times too low. The layer serves as the surface. Its atoms stay near their places in the lowest arrangement found in which all touch the slab, and none of the slab's moves by over about 1.8 Å. Each energy is taken against that layer alone. Whatever the equation names is added to the whole layer. Whether such a layer would form, or last at a process's temperature, isn't tested here. Each reactant and product is at its lowest found, in a cell of its own with the whole layer. But SiHCl3* was sought by landing the free molecule, so a lower form may lie behind a barrier. A path may pass through such a form, and the values still count from the given one.", "the_layer_alone_in_rev-vdW-DF2": {"copies_by_their_bonds": {"Si to 2 Ir and 1 Si": 8, "Si to 2 Ir": 4}, "contacts_of_bonding_length_between_copies": {"Si–Si": 12}}, "search": "The learned potential PET-MAD began 18 scans and 40 guesses with the bonds half made, and refined the lowest. DFT tried 2 of its lowest paths, and a lower one may exist. Moves between sites are taken to be faster than the step.", "known_errors": ["Against 15 barriers of small molecules on Ru, Rh, Ir and NiAl, derived from measurements (three are those of functionals that match molecular beams, one of them RPBE), the mean absolute error was 0.41 eV (46% of the mean size) in rev-vdW-DF2, 0.50 (55%) in r²SCAN+rVV10, 0.35 (39%) in optB88-vdW and 0.16 (18%) in RPBE. On average rev-vdW-DF2 put the 7 from the gas 0.56 eV (77%) too low, the 5 splittings on the surface 0.29 eV (31%) too low and the 3 recombinations 0.28 eV (22%) too high. In rev-vdW-DF2, 29 differences between them of over 0.2 eV (0.87 on average) were 58% off, and 86% had the right sign. So rev-vdW-DF2 missed our pass mark (0.2 eV and 25%, with differences under 50% off and 85% right in sign). RPBE met it. Trends between faces are barely tested. No measured case had a halogen, a precursor or a large ligand, or was on Mo or a silicide.", "That check is of clean faces. Among spectators only two values were checked, water's binding among O on Ru and CO's barrier to burning among O on Rh (with 0.44 of a layer, against the measured 0.5), and the mean absolute error was 0.18 eV (20% of the mean size) in rev-vdW-DF2, 0.33 (37%) in r²SCAN+rVV10, 0.18 (21%) in optB88-vdW and 0.27 (30%) in RPBE. These are too few for a pass.", "A lower arrangement may exist. A fragment that is no step's reactant has seldom had such a start.", "Of 161 random states and tops on covered faces, a search twice as long from another seed found one lower by over 0.1 eV for 29 (18%), by 1.12 eV at most, and only a higher one for 25. It found one for 1 of the 2 that had none.", "In 14 random cases with no spin in the narrower cells, VASP's r²SCAN+rVV10 gave the saddles' heights over their two ends within 0.008 eV of this program's on average (1.0% of their mean size), and 0.04 eV at worst."], "outcome": "The top is a saddle that was converged on DFT's forces, with a negative curvature along its mode. DFT relaxations from its two sides gave the structures before and after it. Those could stop at 0.05 eV/Å, so either may be a shelf and no true minimum.", "top_above_the_reactants_eV": {"covered": {"rev-vdW-DF2": 0.2, "r²SCAN+rVV10": 0.23, "optB88-vdW": 0.25, "RPBE": 0.4, "range": "0.20 eV, 74% of their mean size (0.05 eV without RPBE)"}, "clean": {"rev-vdW-DF2": 0.04, "r²SCAN+rVV10": 0.02, "optB88-vdW": 0.09, "RPBE": 0.15}}, "top_above_the_free_molecule_eV": {"covered": {"rev-vdW-DF2": -0.25, "r²SCAN+rVV10": -0.25, "optB88-vdW": -0.29, "RPBE": 0.67, "range": "0.96 eV, 263% of their mean size (0.04 eV without RPBE)", "signs": "differ, but only by RPBE's"}, "clean": {"rev-vdW-DF2": -0.43, "r²SCAN+rVV10": -0.52, "optB88-vdW": -0.46, "RPBE": 0.4}}, "rise_of_the_top_from_the_clean_face_eV": {"rev-vdW-DF2": 0.18, "r²SCAN+rVV10": 0.28, "optB88-vdW": 0.16, "RPBE": 0.27, "range": "0.12 eV, 54% of their mean size (0.12 eV without RPBE)", "signs": "agree"}, "rates": {"about": "By transition-state theory, at kT/h over the highest in free energy of the top and the two sides, with no tunnelling, diffusion or count of equivalent paths. Where two fragments meet, a constant is per site, and is to be multiplied by both coverages. The adsorbate's atoms vibrate harmonically on a rigid slab, with imaginary modes and those under 50 cm⁻¹ raised to that, which understates the entropy of what is loosely bound. They leave out the layer's own vibrations and the entropy of its arrangements. The products apart have no energy here, so no rise to them is counted.", "°C": [200, 300, 400], "forward": {"rev-vdW-DF2_zero_point_change_to_the_top_eV": -0.06, "rev-vdW-DF2_prefactor_over_the_top_at_300_°C_per_s": "6.0e+11", "log10_rate_constant_per_s": {"rev-vdW-DF2": [10.3, 10.6, 10.8], "r²SCAN+rVV10": [10.0, 10.3, 10.6], "optB88-vdW": [9.7, 10.1, 10.4], "RPBE": [8.1, 8.8, 9.2], "range": [2.2, 1.8, 1.6], "range_without_RPBE": [0.6, 0.5, 0.4]}}, "from_the_gas": {"about": "Of an ideal gas that is trapped at every collision, and then either leaves or takes this step, on 15 sites a nm².", "collisions_per_site_and_s_at_10_Pa": [6900.0, 6300.0, 5800.0], "log10_chance_per_collision": {"rev-vdW-DF2": [-1.3, -1.7, -1.9], "r²SCAN+rVV10": [-1.4, -1.8, -2.0], "optB88-vdW": [-1.0, -1.4, -1.6], "RPBE": [-11.2, -9.8, -8.9], "range": [10.2, 8.4, 7.3], "range_without_RPBE": [0.4, 0.4, 0.4]}}}, "in_rev-vdW-DF2": {"apart": {"SiHCl3*": "no bond to the slab", "H*": "H to 1 Si"}, "along_the_path": {"before": {"eV_against_the_top_on_the_structures_mesh": -0.2, "parting_Si2–H3_Å": 1.49, "bonded": "no bond to the slab"}, "top": {"eV_against_the_top_on_the_structures_mesh": 0.0, "parting_Si2–H3_Å": 1.58, "bonded": "Si to 1 Si"}, "after": {"eV_against_the_top_on_the_structures_mesh": -1.09, "parting_Si2–H3_Å": 3.49, "bonded": "Si to 1 Si; H to 1 Si"}}, "at_the_top": {"bonds_to_the_slab_Å": {"Si2–Si(l)": [2.92]}, "own_bonds_Å": {"Cl1–Si2": 2.07, "Si2–H3": 1.58, "Si2–Cl4": 2.09, "Si2–Cl5": 2.08}, "bader_charge_e": -0.26, "bader_charges_e": {"Cl1": -0.73, "Si2": 2.49, "H3": -0.55, "Cl4": -0.73, "Cl5": -0.73}, "work_function_eV": {"the_layer_alone": 4.72, "with_it": 5.05}, "wavenumbers_cm-1": "80i 24 31 49 92 97 158 177 214 376 481 521 667 789 1403", "structure_Å": "Cl1 0.00 0.00 3.93; Si2 -1.84 -0.57 3.18; H3 -2.12 0.00 1.72; Cl4 -3.16 0.75 4.12; Cl5 -2.45 -2.39 3.98; Si(l) -0.70 -2.18 1.03"}}, "notes": ["SiHCl3* is taken as it lands from the gas, with no full bond from its Si to the slab. A form with one may be much lower, and may be the one in which it lands on another face.", "In RPBE the reactant lies above the free molecule at this structure, so barriers and rates from that state mean little there."], "run_times": ["a search for a fragment's layers with the learned potential PET-MAD (132 atoms): 5,184 s on 16 vCPUs (AMD EPYC).", "anneals by molecular dynamics, and relaxations with a learned potential, and not DFT (108 atoms): 85 s on one shared H100.", "relaxations with a learned potential, and not DFT (108 atoms): 2 s on one shared H100.", "rev-vdW-DF2 relaxation of a slab in our DFT code, 4 runs (108 atoms): 117 to 162 s each on 16 vCPUs (AMD EPYC).", "rev-vdW-DF2 single point on a slab in our DFT code, with a search for lower electronic states, 4 runs (108 to 113 atoms): 108 to 422 s each on 16 vCPUs (AMD EPYC, Intel Xeon).", "a search for a fragment's poses with the learned potential PET-MAD (113 atoms): 627 s on 16 vCPUs (AMD EPYC).", "a search for a step's saddles with the learned potential PET-MAD (113 atoms): 1,912 s on 16 vCPUs (Intel Xeon).", "rev-vdW-DF2 search for a saddle and its ends in our DFT code, with the learned potential PET-MAD choosing the steps (113 atoms): 1,105 s on 16 vCPUs (Intel Xeon).", "r²SCAN+rVV10 single point on a slab in our DFT code, with a search for lower electronic states, 2 runs (108 to 113 atoms): 137 to 219 s each on 16 vCPUs (AMD EPYC, Intel Xeon).", "optB88-vdW single point on a slab in our DFT code, with a search for lower electronic states, 2 runs (108 to 113 atoms): 44 to 49 s each on 16 vCPUs (AMD EPYC).", "RPBE single point on a slab in our DFT code, with a search for lower electronic states, 2 runs (108 to 113 atoms): 27 to 56 s each on 16 vCPUs (AMD EPYC).", "rev-vdW-DF2 force constants of an adsorbate by finite differences in our DFT code (113 atoms): 1,456 s on 16 vCPUs (Intel Xeon)."]}